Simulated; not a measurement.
{"formula": "Sc4Rh3Ge", "space_group": "Pmmm", "property": "Bader charges", "method": {"name": "r²SCAN, with Bader's analysis of the density", "program": "our DFT code", "known_error": "In our tests on over 100 crystals, our DFT code's and VASP's mean charges of an element differed by 0.01 e in the median, and by about 0.3 e at most, in perchlorates, where our DFT code's match a calculation with all the electrons."}, "notes": ["Sites are numbered by element in the order of the structure's list, and are given only where an element's atoms differ by 0.05 e or more.", "A Bader charge is not an oxidation state: in a salt it's usually smaller, and in an alloy it also counts how the atoms share the space.", "Our own script averages the atoms' charges, and gives any maximum of the density on a bond between two like atoms of a non-metal or metalloid to those atoms.", "Electrons between the atoms, as in an electride, count as an atom's unless the density has a maximum there."], "structure": {"cell": {"a": 3.252, "b": 4.569, "c": 9.196}, "sites": [["Sc", "1a", 0, 0, 0], ["Sc", "1c", 0, 0, 0.5], ["Sc", "2r", 0, 0.5, 0.2427], ["Rh", "1f", 0.5, 0.5, 0], ["Rh", "2s", 0.5, 0, 0.2499], ["Ge", "1h", 0.5, 0.5, 0.5]], "relaxed_in": "r²SCAN", "starting_structure": "a calculated one from the Alexandria database"}, "values": {"mean_charges_e": {"Sc": 1.56, "Rh": -1.62, "Ge": -1.35}, "charges_of_unlike_sites_e": {"Sc1": 1.59, "Sc2": 1.53, "Sc3": 1.55}, "mean_basin_volumes_Å3": {"Sc": 10.4, "Rh": 23.8, "Ge": 23.5}}, "ground_state": {"method": "r²SCAN", "program": "our DFT code", "energy_above_hull_meV_per_atom": 83, "magnetic_order": "none"}, "run_times": {"this_property": ["Our DFT code, r²SCAN single point with Bader charges (8 atoms, 640 k-points): 28 s on 4 vCPUs (AMD EPYC)."]}}